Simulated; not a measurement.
{"formula": "Mg2Cr2O7", "space_group": "P-1", "property": "relaxed structure and formation energy", "method": {"name": "r²SCAN+U (U = 1 eV on Cr)", "program": "dft", "known_error": "On oxides and halides with a U in our tests, it missed measured formation enthalpies by 0.03 eV per atom and volumes by 1% on average. Its competing phases and elements may have used any of our builds. Put on one zero, their energies agreed within 0.13 meV per atom in nine of ten, but about one magnetic run in fifty ended in another state."}, "notes": ["A learned potential took the relaxation's first steps, and DFT finished it. No distortion of lower symmetry was looked for, except any that an order of spins or orbitals brings, so the crystal may be unstable against one.", "The hull is built from a list of measured and predicted phases of these elements, in the same method. Most of those were relaxed by a learned potential and then loosely by DFT, which in a few left the potential's cell as it was.", "The energies of the metals with a U, and of O₂, F₂ and Cl₂, each have a shift that is fitted to measured formation enthalpies.", "A label such as Mg1 counts that element's sites, in the structure's order.", "The formation energy is relative to hcp Mg, Cr's fitted energy and O₂'s fitted energy.", "Our list of phases has no other structure of this formula, so none was compared.", "r²SCAN+U can choose the wrong magnetic order, or give one to a crystal that really has none."], "caution": "Some of these results are doubtful; see the notes after them.", "values": {"formation_energy_eV_per_atom": -2.297, "energy_above_hull_meV_per_atom": 47, "band_gap_eV": 0.41, "gap_is_direct": false, "least_direct_gap_eV": 0.55, "density_g_per_cm3": 3.36, "volume_Å3_per_atom": 11.89, "magnetic_order": "ferromagnetic", "kind_of_order_is_decided_in_this_method": false, "net_moment_μB_per_formula_unit": 2.0, "dimensions_of_bonding": 3, "is_polar": false, "nearest_neighbours_Å": {"Cr–O": 1.59, "Mg–O": 1.95}, "neighbours": {"Mg1": "6 O at 1.98 to 2.12 Å [MgO₆ octahedron, angles 76 to 109°]", "Mg2": "6 O at 1.95 to 2.28 Å", "Cr1": "5 O at 1.70 to 2.01 Å [distorted CrO₅ trigonal bipyramid]", "Cr2": "4 O at 1.59 to 1.68 Å [CrO₄ tetrahedron]", "O1, O2, O3 and O4": "1 Cr at 1.67 to 1.76 Å and 2 Mg at 1.95 to 2.17 Å", "O5": "2 Cr at 1.82 and 1.96 Å and 2 Mg at 2.10 and 2.11 Å", "O6": "1 Cr at 1.59 Å and 1 Mg at 2.11 Å", "O7": "2 Cr at 1.66 and 2.01 Å (139° apart) and 1 Mg at 2.28 Å"}, "shortest_distances_of_other_pairs_Å": {"Cr–Cr": 2.84, "Mg–Cr": 2.92, "Mg–Mg": 3.13}, "lowest_mixture_of_other_formulas": [{"formula": "MgCrO4", "space_group": "Cmcm", "share_of_atoms": 0.727, "formation_energy_eV_per_atom": -2.205, "structure_is_from": "the Materials Project"}, {"formula": "MgCr2O4", "space_group": "Fd-3m", "share_of_atoms": 0.212, "formation_energy_eV_per_atom": -2.621, "structure_is_from": "the Materials Project"}, {"formula": "MgO", "space_group": "Fm-3m", "share_of_atoms": 0.061, "formation_energy_eV_per_atom": -3.047, "structure_is_from": "the Materials Project"}], "energy_above_that_mixture_meV_per_atom": 47}, "structure": {"cell": {"a": 4.9, "b": 5.409, "c": 10.525, "alpha": 103.39, "beta": 101.01, "gamma": 97.87}, "sites": [["Mg", "2i", 0.0089, 0.2836, 0.0814], ["Mg", "2i", 0.0768, 0.2927, 0.588], ["Cr", "2i", 0.3403, 0.3202, 0.8789], ["Cr", "2i", 0.4654, 0.1408, 0.3544], ["O", "2i", 0.1149, 0.4623, 0.7774], ["O", "2i", 0.1725, 0.0724, 0.9269], ["O", "2i", 0.2089, 0.064, 0.4316], ["O", "2i", 0.2678, 0.6325, 0.5418], ["O", "2i", 0.2874, 0.5657, 0.0378], ["O", "2i", 0.3408, 0.2512, 0.2331], ["O", "2i", 0.4098, 0.1219, 0.7049]], "relaxed_in": "r²SCAN+U (U = 1 eV on Cr)", "before_relaxation": {"source": "a guess, made by putting other elements into another crystal's structure, and relaxing or resizing it with learned potentials", "space_group": "P-1", "cell": {"a": 4.916, "b": 5.413, "c": 10.546, "alpha": 103.17, "beta": 100.88, "gamma": 97.93}, "sites": [["Mg", "2i", 0.0069, 0.2845, 0.0824], ["Mg", "2i", 0.0778, 0.2927, 0.5878], ["Cr", "2i", 0.3437, 0.318, 0.8798], ["Cr", "2i", 0.4656, 0.1429, 0.3566], ["O", "2i", 0.1193, 0.459, 0.7782], ["O", "2i", 0.1795, 0.0741, 0.9314], ["O", "2i", 0.2166, 0.0605, 0.4379], ["O", "2i", 0.2635, 0.6314, 0.5439], ["O", "2i", 0.2867, 0.5668, 0.0377], ["O", "2i", 0.3249, 0.2599, 0.2396], ["O", "2i", 0.4154, 0.1194, 0.7078]]}}, "notes_on_the_results": {"notes": ["Through its 6 O, Mg1 shares edges with 2 Mg and 2 Cr, and corners with 1 Mg (Mg–O–Mg 149°) and 4 Cr. Through its 6 O, Mg2 shares edges with 2 Mg and 1 Cr, and corners with 1 Mg (Mg–O–Mg 149°) and 5 Cr. Through its 5 O, Cr1 shares edges with 3 Mg and 1 Cr, and corners with 3 Mg and 1 Cr (Cr–O–Cr 139°). Through its 4 O, Cr2 shares corners with 6 Mg and 1 Cr (Cr–O–Cr 139°).", "The magnetic order is undecided, since the lowest states are too close to rank with confidence.", "The gap depends on the order: in r²SCAN+U and on the same k-points, another state, with opposed spins and no net moment, has a gap that is 0.06 eV wider.", "Occupations of the d shells' natural orbitals, out of 1 for each spin, with U = 1 eV on Cr: Cr1, majority 0.97, 0.94, 0.42, 0.41, 0.34 and minority 0.32, 0.31, 0.29, 0.16, 0.13; Cr2, majority 0.48, 0.44, 0.43 × 3 and minority 0.43 × 2, 0.42, 0.41, 0.40.", "The electrons with a U may settle in several states, and this is the lowest that a search found in this cell.", "The band gap is indirect, from the zone-boundary point k = (0, 0.5, 0) to the zone-boundary point k = (0, 0, 0.5). Both edges of the gap belong to the majority spin. The least direct gap within one spin lies at a point near k = (0.09, 0.15, 0.27). Here k is in the reciprocal axes of the conventional cell.", "In our tests on oxides of tetravalent or pentavalent Cr, so narrow a gap in r²SCAN with a U was typically a quarter of HSE06's. So it may be several times too narrow, though the only one that we could set against measurement was too wide."]}, "run_times": {"relaxation_and_ground_state": ["The learned potential PET-OMat, first guess at the structure, which DFT may not use (22 atoms): 11 s on 4 vCPUs (AMD EPYC).", "r²SCAN+U single point, 37 runs: from 10 s (22 atoms, 40 k-points, spin-polarised) to 76 s (88 atoms, 3×3×3 k-mesh, spin-polarised, light settings) on 16 vCPUs (AMD EPYC), summing to 18 min.", "r²SCAN+U single point, 5 runs (22 atoms, 24 k-points, spin-polarised, light settings): 17 to 20 s each on 4 vCPUs (AMD EPYC), summing to 96 s.", "r²SCAN+U search for the lowest filling of the orbitals, 2 runs (22 atoms, 12 k-points, spin-polarised, light settings): 17 s to 2.4 min each on 4 vCPUs (AMD EPYC).", "r²SCAN+U relaxation, 2 runs (22 atoms, 84 k-points): 21 s (8 steps) and 42 s (spin-polarised, 7 steps) on 16 vCPUs (AMD EPYC).", "r²SCAN+U single point with band energies, 3 runs (22 atoms, 168 k-points, spin-polarised): from 22 s (bands at 15 k-points) to 57 s (bands at 311 k-points) on 16 vCPUs (AMD EPYC), summing to 1.8 min.", "Together these used 5.9 vCPU-hours."]}}